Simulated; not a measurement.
{"formula": "NaZnAs", "space_group": "P4/nmm", "property": "band gap", "method": {"name": "HSE06, without phonons or spin–orbit coupling, but for the values that name the coupling", "program": "dft", "known_error": "In our tests on 150 semiconductors to which it gave 1 to 4 eV, HSE06 missed the measured gap by 0.3 eV on average, and was up to about 1 eV too narrow in ionic ones."}, "notes": ["In our tests on 16 gaps under 4 eV, HSE06 with the coupling was 0.2 eV narrower than measured on average, and it can be 1 eV narrower in an ionic crystal."], "structure": {"origin_choice": 2, "cell": {"a": 4.141, "c": 7.053}, "sites": [["Na", "2c", 0.25, 0.25, 0.3512], ["Zn", "2a", 0.75, 0.25, 0], ["As", "2c", 0.25, 0.25, 0.7829]], "relaxed_in": "r²SCAN", "starting_structure": "a calculated one from the Materials Project"}, "values": {"band_gap_eV": 1.22, "gap_type": "direct", "valence_top_at": "Γ", "conduction_bottom_at": "Γ", "least_direct_gap_eV": 1.22, "band_gap_with_spin_orbit_eV": 1.13}, "ground_state": {"method": "r²SCAN", "program": "dft", "energy_above_hull_meV_per_atom": 0, "band_gap_eV": 0.94, "magnetic_order": "none"}, "notes_on_the_results": {"notes": ["The gap with spin–orbit coupling is HSE06's, less the 0.09 eV that the coupling takes from the gap in r²SCAN on this structure."]}, "run_times": {"this_property": ["HSE06 single point with band energies (6 atoms, 128 k-points, bands at 5 k-points): 13 s on 16 vCPUs (AMD EPYC).", "r²SCAN+SOC single point with band energies (6 atoms, 128 k-points, with a search for the band edges over many further k-points): 6 s on 16 vCPUs (AMD EPYC).", "Together these used 5.1 vCPU-minutes.", "Of these, the runs added for a study of the band edges with spin–orbit coupling (methods run: r²SCAN+SOC) used 96 vCPU-seconds.", "A calculation may also rest on runs that weren't added for it."]}}